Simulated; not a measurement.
{"material": "amorphous SiO₂/largely crystalline HfO₂ with an oxide layer of 75% Pm and 25% W", "family": "dipole layers between amorphous silica and largely crystalline hafnia", "design": {"dopant": "W", "codopant": "Pm", "share": 75}, "added_cations_1e14_per_cm2": {"Pm": 5.44, "W": 1.81}, "method": "Learned potentials made this structure. NEP89 quenched the two films, and PET-MAD relaxed them, and then, with every mass set to 25 u, melted the middle of the stack at 5000 K, held it at 3200 K for 4.5 ps, cooled it to 1400 K in 9 ps and then to 100 K, and relaxed it. r²SCAN in our DFT code at 500 eV (PAW, Γ point, dipole correction) then relaxed it for up to 12 steps, towards 0.12 eV/Å. Atoms tagged 0 stayed where the potentials put them, and those tagged 2 moved as one body. The undoped stacks' and crystalline oxides' values were calculated beforehand in our DFT code, with the same PAW files. A threshold shift is the vacuum step of a blank, which is the same stack with a layer of HfO₂, less this stack's. The learned potential is poor for open 4f shells, so it melted La in place of Pm, and only the DFT relaxation tells the two apart. There Pm is trivalent, with its 4f electrons held in the core, so their levels are left out of the gap.", "check_against_measurements": "This method missed its check: for six elements, differences between mean shifts were 0.32 V off, where 0.25 was allowed and predicting no change gives 0.44. That supports a large change's direction, and not its size. The other quantities are unchecked. No measured shift was compared for Pm. No measured shift was compared for W.", "limits": "There is no silicon channel, gate metal or fixed charge, and the layer was put at the interface by hand. The potentials have no explicit long-range electrostatics. PET-MAD's energies favour large dipoles more than r²SCAN's do, so it probably exaggerates differences between layers. The slab's free faces can set its gap. The melt's height is fixed by an assumed volume for each oxide, which the added thickness mostly repeats.", "note": "This is one small glass. Its step scatters from glass to glass by 0.6 to 1.2 V, depending on the layer, so only the mean of many is a prediction. A state's shares are as our DFT code divides it among the atoms, and another division would give other shares.", "caution": "Some of these results are doubtful; see the notes after them.", "zero_of_the_shifts": "The blank only adds HfO₂ to HfO₂, which should shift nothing, yet its vacuum step lies 0.26 ± 0.05 V from that of the stack with no layer, for an unknown cause. So the zero of these shifts is unsure by about that much, and those from the blank were mostly more negative than the measured ones.", "threshold_shift_of_all_cells_V": {"mean": -0.418, "standard_error": 0.075, "cells": 128, "mean_from_the_stack_with_no_layer": -0.153}, "r2SCAN": {"vacuum_step_hafnia_less_silica_eV": -1.32, "slab_gap_eV": 3.339, "highest_filled_state_shares": {"Si": 0.0, "O": 0.95, "Hf": 0.03, "Pm": 0.02, "W": 0.0}, "lowest_empty_state_shares": {"Si": 0.01, "O": 0.41, "Hf": 0.0, "Pm": 0.05, "W": 0.53}, "threshold_shift_V": -0.084, "largest_force_left_eV_per_angstrom": 0.107, "dopants": {"Pm": {"effective_coordination_number": 5.86, "oxygen_bond_angstrom": 2.388, "share_of_its_oxygens_on_Si": 0.07, "share_of_its_oxygens_on_Hf": 0.75}, "W": {"effective_coordination_number": 4.39, "oxygen_bond_angstrom": 1.819, "share_of_its_oxygens_on_Si": 0.33, "share_of_its_oxygens_on_Hf": 0.11}}, "Si_O_Si_bridges": 45, "oxygens_on_one_Si": 6, "O_O_bonds": 0}, "structure_from_the_learned_potentials": {"cell_angstrom": [10.5, 10.5, 30.0], "elements": "Si O Si O O Si Si O Si O O O O Si O Si O O O O Si O Si O O Si Si Si O O O O Si O O Si O O O Si O O O Si O Si O O O O O O O Si Si O O O O O O O Si Si Si O Si O O Si O O O Hf O O O Hf Hf O Hf O O O O O O O O O O Hf O O O Hf O O O Hf O O O O O Hf O O O Hf O Hf O Hf Hf O Hf O O O O O Hf Hf O Hf Hf O O O Hf O Hf Hf O O Hf O O O Hf O Hf Hf Pm O O Pm W O O O O O O Pm O W O O O O O Pm Pm Pm O", "tags": "00001100011011111111101000011110101011010100110101001100111000000000110012211121221212212221111111212211222122122122121112221111221221122122211111111111111111111111111", "positions_angstrom": [[4.75, 7.036, 8.803], [2.42, 5.132, 6.057], [0.911, 1.338, 6.322], [9.968, 1.146, 5.553], [7.979, 10.232, 11.953], [7.481, 5.806, 9.452], [4.015, 5.354, 6.435], [6.361, 6.863, 9.013], [9.177, 10.267, 5.986], [0.095, 8.317, 10.34], [6.21, 9.094, 13.586], [8.077, 5.046, 8.156], [2.605, 1.656, 11.148], [3.94, 0.745, 11.089], [6.976, 4.927, 10.797], [0.591, 8.28, 11.927], [2.401, 4.314, 10.689], [10.26, 7.206, 12.865], [4.543, 0.896, 9.608], [2.355, 8.582, 9.35], [1.306, 4.606, 9.531], [4.184, 5.686, 8.044], [3.125, 8.312, 10.753], [8.884, 2.545, 8.268], [4.571, 6.675, 5.647], [6.017, 2.934, 6.41], [1.333, 4.062, 6.651], [7.656, 9.961, 13.531], [2.119, 7.653, 11.825], [6.48, 5.875, 18.735], [3.711, 9.677, 11.374], [9.097, 10.41, 7.626], [9.946, 3.428, 11.608], [2.568, 8.235, 5.666], [4.871, 1.252, 12.353], [8.727, 3.839, 7.295], [0.674, 9.609, 12.833], [7.06, 1.159, 9.918], [7.56, 3.459, 6.205], [8.979, 7.241, 13.877], [10.188, 4.301, 6.657], [2.572, 1.86, 14.698], [1.618, 2.688, 5.816], [0.97, 7.788, 9.019], [1.091, 6.171, 9.186], [8.312, 0.937, 10.928], [4.386, 8.223, 7.743], [8.8, 2.282, 11.7], [6.209, 0.022, 7.662], [9.633, 0.638, 10.02], [0.701, 8.116, 7.484], [10.209, 9.089, 5.466], [10.421, 3.916, 10.11], [2.336, 3.13, 11.802], [6.171, 10.5, 6.032], [0.667, 1.459, 7.922], [8.651, 6.511, 10.376], [3.489, 3.374, 12.904], [4.273, 7.264, 10.326], [5.818, 1.536, 5.57], [7.659, 10.104, 5.456], [1.819, 3.884, 8.172], [4.148, 8.184, 6.12], [5.887, 1.155, 8.772], [1.2, 8.951, 6.18], [4.926, 4.071, 6.017], [9.696, 1.158, 8.512], [5.078, 9.391, 5.531], [9.207, 4.656, 12.353], [8.139, 5.69, 11.716], [1.77, 10.483, 6.192], [5.759, 2.565, 7.981], [9.48, 7.855, 20.022], [4.266, 2.494, 24.12], [0.266, 9.498, 22.531], [1.221, 5.705, 18.672], [6.456, 2.498, 18.921], [5.222, 9.466, 20.453], [6.932, 7.744, 23.017], [4.147, 7.733, 20.396], [4.268, 5.993, 24.119], [3.123, 0.745, 24.542], [6.661, 0.854, 20.936], [5.565, 7.743, 24.489], [4.094, 4.29, 20.648], [0.268, 5.996, 22.531], [5.516, 9.497, 22.533], [3.969, 5.774, 18.58], [0.313, 4.244, 24.486], [8.042, 2.494, 22.728], [8.044, 5.995, 22.726], [0.005, 2.552, 20.338], [6.6, 9.752, 18.973], [9.169, 5.82, 18.342], [3.88, 2.42, 18.94], [5.236, 6.02, 20.392], [1.306, 2.491, 18.72], [1.376, 0.844, 20.884], [8.372, 4.245, 24.539], [7.819, 4.223, 19.008], [5.513, 2.496, 22.533], [3.124, 7.745, 24.541], [2.752, 0.832, 17.121], [7.34, 4.036, 16.965], [0.263, 2.493, 22.529], [9.518, 2.493, 24.116], [3.122, 4.245, 24.544], [0.814, 3.07, 12.407], [5.564, 4.243, 24.489], [9.52, 9.494, 24.12], [4.102, 0.703, 20.757], [9.517, 5.993, 24.116], [0.316, 0.746, 24.488], [10.466, 5.841, 16.784], [1.681, 4.245, 23.015], [2.794, 9.495, 22.729], [2.65, 0.741, 19.219], [5.516, 5.994, 22.532], [9.43, 0.54, 20.295], [9.369, 4.35, 20.507], [1.392, 4.193, 20.789], [8.374, 0.746, 24.544], [4.268, 9.495, 24.118], [6.931, 0.745, 23.018], [6.661, 7.71, 20.797], [0.176, 9.429, 20.477], [0.037, 6.005, 20.32], [1.257, 9.684, 18.857], [2.791, 2.495, 22.73], [2.795, 5.994, 22.729], [5.194, 2.501, 20.519], [5.564, 0.746, 24.491], [1.68, 0.744, 23.014], [2.738, 4.186, 19.075], [8.695, 8.839, 14.189], [8.043, 9.495, 22.735], [1.683, 7.744, 23.015], [4.018, 9.751, 18.714], [8.374, 7.742, 24.543], [0.315, 7.746, 24.487], [6.93, 4.244, 23.015], [6.666, 4.25, 20.817], [7.803, 0.965, 19.191], [1.636, 2.414, 16.512], [5.247, 0.644, 17.13], [9.229, 6.506, 15.291], [4.721, 0.366, 14.838], [0.963, 9.606, 15.085], [5.026, 8.43, 14.855], [3.275, 8.672, 14.789], [7.675, 0.804, 14.353], [1.029, 7.535, 16.572], [7.744, 6.615, 12.994], [5.615, 8.785, 16.495], [5.274, 2.95, 15.068], [5.228, 4.892, 16.647], [0.192, 3.938, 16.261], [4.246, 1.946, 14.024], [5.196, 6.668, 14.913], [2.993, 3.917, 16.961], [1.371, 7.666, 20.841], [0.165, 1.1, 15.901], [9.079, 2.576, 18.79], [2.617, 7.78, 18.478], [8.642, 2.306, 15.843], [7.717, 7.791, 18.578], [7.68, 0.723, 17.205]]}, "structure_after_r2SCAN": {"cell_angstrom": [10.5, 10.5, 30.0], "elements": "Si O Si O O Si Si O Si O O O O Si O Si O O O O Si O Si O O Si Si Si O O O O Si O O Si O O O Si O O O Si O Si O O O O O O O Si Si O O O O O O O Si Si Si O Si O O Si O O O Hf O O O Hf Hf O Hf O O O O O O O O O O Hf O O O Hf O O O Hf O O O O O Hf O O O Hf O Hf O Hf Hf O Hf O O O O O Hf Hf O Hf Hf O O O Hf O Hf Hf O O Hf O O O Hf O Hf Hf Pm O O Pm W O O O O O O Pm O W O O O O O Pm Pm Pm O", "tags": "00001100011011111111101000011110101011010100110101001100111000000000110012211121221212212221111111212211222122122122121112221111221221122122211111111111111111111111111", "positions_angstrom": [[4.75, 7.036, 8.803], [2.42, 5.132, 6.057], [0.911, 1.338, 6.322], [9.968, 1.146, 5.553], [7.925, 10.233, 11.815], [7.482, 5.81, 9.433], [4.015, 5.354, 6.435], [6.361, 6.863, 9.013], [9.177, 10.267, 5.986], [0.079, 8.344, 10.309], [6.005, 9.072, 13.272], [8.077, 5.046, 8.156], [2.576, 1.735, 11.061], [3.864, 0.756, 10.984], [6.988, 4.918, 10.759], [0.543, 8.332, 11.91], [2.402, 4.388, 10.672], [10.107, 7.329, 12.829], [4.507, 0.836, 9.523], [2.351, 8.58, 9.326], [1.298, 4.625, 9.515], [4.184, 5.686, 8.044], [3.078, 8.31, 10.745], [8.884, 2.545, 8.268], [4.571, 6.675, 5.647], [6.017, 2.934, 6.41], [1.333, 4.062, 6.651], [7.388, 10.034, 13.333], [2.053, 7.636, 11.794], [6.193, 5.899, 18.143], [3.585, 9.713, 11.35], [9.097, 10.41, 7.626], [9.942, 3.481, 11.598], [2.568, 8.235, 5.666], [4.845, 1.275, 12.196], [8.727, 3.839, 7.295], [0.676, 9.659, 12.788], [7.045, 1.248, 9.903], [7.56, 3.459, 6.205], [8.771, 7.425, 13.76], [10.188, 4.301, 6.657], [2.341, 1.661, 14.228], [1.618, 2.688, 5.816], [0.97, 7.788, 9.019], [1.077, 6.177, 9.156], [8.299, 0.992, 10.895], [4.386, 8.223, 7.743], [8.81, 2.318, 11.696], [6.209, 0.022, 7.662], [9.63, 0.671, 10.022], [0.701, 8.116, 7.484], [10.209, 9.089, 5.466], [10.412, 3.943, 10.094], [2.341, 3.197, 11.767], [6.171, 10.5, 6.032], [0.667, 1.459, 7.922], [8.657, 6.521, 10.336], [3.509, 3.423, 12.861], [4.259, 7.293, 10.323], [5.818, 1.536, 5.57], [7.659, 10.104, 5.456], [1.819, 3.884, 8.172], [4.148, 8.184, 6.12], [5.887, 1.155, 8.772], [1.2, 8.951, 6.18], [4.926, 4.071, 6.017], [9.696, 1.158, 8.512], [5.078, 9.391, 5.531], [9.195, 4.71, 12.342], [8.121, 5.717, 11.673], [1.77, 10.483, 6.192], [5.759, 2.565, 7.981], [9.174, 7.952, 19.445], [3.979, 2.541, 23.558], [-0.022, 9.545, 21.969], [0.961, 5.765, 18.199], [6.178, 2.507, 18.362], [4.943, 9.472, 19.903], [6.644, 7.791, 22.455], [3.859, 7.752, 19.908], [3.981, 6.04, 23.557], [2.835, 0.792, 23.98], [6.387, 0.916, 20.401], [5.278, 7.79, 23.927], [3.82, 4.321, 20.098], [-0.02, 6.043, 21.969], [5.229, 9.544, 21.971], [3.695, 5.831, 18.045], [0.026, 4.291, 23.924], [7.754, 2.541, 22.166], [7.757, 6.042, 22.164], [-0.252, 2.601, 19.792], [6.36, 9.784, 18.486], [8.922, 5.88, 17.925], [3.606, 2.45, 18.374], [4.966, 6.049, 19.829], [1.037, 2.543, 18.158], [1.128, 0.892, 20.321], [8.085, 4.292, 23.977], [7.566, 4.27, 18.456], [5.226, 2.542, 21.971], [2.837, 7.792, 23.979], [2.434, 0.832, 16.577], [7.135, 4.074, 16.456], [-0.025, 2.54, 21.966], [9.23, 2.54, 23.554], [2.834, 4.292, 23.982], [0.823, 3.154, 12.388], [5.276, 4.29, 23.927], [9.233, 9.54, 23.558], [3.842, 0.723, 20.174], [9.23, 6.04, 23.554], [0.028, 0.792, 23.926], [10.278, 5.911, 16.38], [1.394, 4.292, 22.453], [2.507, 9.542, 22.167], [2.382, 0.758, 18.648], [5.229, 6.041, 21.97], [9.184, 0.613, 19.789], [9.097, 4.368, 20.001], [1.122, 4.222, 20.247], [8.087, 0.793, 23.982], [3.981, 9.542, 23.556], [6.644, 0.792, 22.456], [6.378, 7.719, 20.217], [-0.112, 9.483, 19.908], [-0.296, 6.062, 19.788], [0.987, 9.71, 18.29], [2.504, 2.542, 22.168], [2.508, 6.04, 22.167], [4.917, 2.534, 19.955], [5.277, 0.793, 23.928], [1.393, 0.791, 22.452], [2.467, 4.23, 18.54], [8.432, 8.992, 14.075], [7.756, 9.542, 22.173], [1.395, 7.791, 22.453], [3.743, 9.726, 18.157], [8.086, 7.789, 23.981], [0.028, 7.793, 23.925], [6.643, 4.291, 22.453], [6.386, 4.299, 20.252], [7.553, 1.004, 18.702], [1.34, 2.505, 16.002], [5.085, 0.596, 16.733], [8.867, 6.705, 15.192], [4.491, 0.174, 14.568], [1.053, 9.76, 15.003], [4.897, 8.36, 14.595], [3.146, 8.543, 14.723], [7.248, 0.936, 14.039], [0.863, 7.602, 16.174], [7.615, 6.688, 12.861], [5.64, 8.734, 16.162], [4.972, 2.68, 15.151], [4.96, 4.854, 16.21], [-0.096, 4.018, 15.762], [4.088, 1.818, 13.847], [5.083, 6.589, 14.631], [2.695, 4.007, 16.438], [1.082, 7.719, 20.268], [-0.12, 1.195, 15.502], [8.816, 2.616, 18.246], [2.322, 7.787, 18.104], [8.381, 2.309, 15.482], [7.391, 7.79, 18.041], [7.433, 0.718, 16.742]]}, "notes_on_the_results": {"known_limit": "Where our DFT code holds a lanthanide's 4f shell in the core, it uses pslibrary's PAW files with an added f projector. That projector was set by agreement with VASP, so a repeat in VASP isn't wholly independent. "}, "run_times": ["melt and quench of 2 cells with the learned potential PET-MAD, 64 runs (167 atoms): 3,200 to 5,192 s each on 4 vCPUs (AMD EPYC, Intel Xeon).", "r²SCAN relaxation in our DFT code, 128 runs (167 atoms): 168 to 844 s each on 16 vCPUs (AMD EPYC, Intel Xeon).", "HSE06 single point in our DFT code, 4 runs (167 atoms): 476 to 1,114 s each on 16 vCPUs (AMD EPYC, Intel Xeon)."]}